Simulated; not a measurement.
{"material": "amorphous Al₀.₉Nb₀.₁O₁.₆ on GaN", "family": "amorphous insulators on GaN and silicon carbide", "design": {"channel": "GaN", "host": "Al", "guest": "Nb", "share": 0.1, "nitrogen": 0}, "what": "one cell of amorphous Al₀.₉Nb₀.₁O₁.₆", "formula": "Al41Nb5O74", "method": "Quenched from the melt with the learned potential PET-MAD, which also gave the vibrations, and relaxed with its cell in r²SCAN (our DFT code). The gap with vibrations is from one snapshot, so its difference from the gap at rest is noisy. A gap is at Γ. It passes over one filled level for every 20 anions, and up to as many empty ones that are spread over fewer than ten atoms. Our DFT code is version 0.2.0, and VASP is version 6.6.1, in our patched build r10. PET-MAD gives forces in two ways, as the gradient of its energy and by a quicker direct prediction, which needn't agree with it. This cell was quenched with the gradient, and the glasses in the method's own check against measurements with the direct forces. The optical permittivity is from r²SCAN in VASP.", "check_against_measurements": {"summary": "Barriers for holes were compared with 18 photoemission values from three groups, mostly of simple oxides on GaN. A change of insulator within one group's values was 0.63 eV off, against 1.03 eV for predicting no change, but among the metal oxides alone it was hardly better than predicting no change. Barriers for electrons failed the same check (1.6 eV off, no better than no change), and oxynitrides, the interface's own dipole and the other properties are unchecked.", "properties": {"barrier for holes": {"bar": "missed, with an error in a change of 0.63 eV, where 0.5 was allowed and predicting no change gives 1.03", "least_change_taken_as_resolved": "0.65 eV"}}, "failed": {"barrier for electrons": "an error in a change of 1.63 eV, against a bar of 0.50 and 1.60 for predicting no change"}}, "known_limit": "Against 12 measured cases on GaN and SiC, ten of this method's conduction edges were within about 0.8 eV, as often high as low. MgO's was about 3 eV too low, and that of an oxide of Al and Ti 1.5 eV too high. So a change in the barrier for electrons between insulators was no better than predicting none.", "caveats": ["By our own rule, a cell is partly crystallised if its cations' strongest Bragg peak is over half a perfect crystal's. Glassy ones have 0.15 to 0.4 of it, and some lie between.", "The hybrid's gaps of these glasses can miss those of real films by about 2 eV either way. Silica's is 9.9 eV against a measured 8.9 (Afanas'ev and Stesmans, 2000), and MgO's barriers on GaN are 2.3 eV for holes and 0.1 for electrons, against a measured 1.2 and 2.8 (Supardan and colleagues, 2019)."], "quench_ps": 14.1, "partly_crystallised": false, "density_g_cm3": 3.061, "optical_permittivity_zz": 2.813, "gap_ev": {"r2scan": 4.322, "hse06": 5.536, "dielectric_dependent_pbe0": 7.394, "dielectric_dependent_pbe0_with_vibrations": 6.784}, "cations": {"Al": {"anions_around": 4.341, "median_bond_angstrom": 1.795}, "Nb": {"anions_around": 4.8, "median_bond_angstrom": 1.893}}, "largest_force_left_ev_angstrom": 0.049, "structure_from_learned_potential": {"lattice_angstrom": [[11.412, 0.0, 0.0], [0.0, 11.412, 0.0], [0.0, 0.0, 11.412]], "sites_fractional": [["O", 0.2092, 0.496, 0.6635], ["O", 0.3354, 0.7106, 0.6137], ["O", 0.0244, 0.1934, 0.5134], ["O", 0.8873, 0.3831, 0.374], ["O", 0.3189, 0.3816, 0.4709], ["Al", 0.3328, 0.5888, 0.717], ["Al", 0.9325, 0.4865, 0.4859], ["O", 0.6689, 0.3738, 0.3113], ["O", 0.9149, 0.1529, 0.3043], ["O", 0.5392, 0.0739, 0.6163], ["O", 0.3102, 0.2991, 0.0805], ["O", 0.5896, 0.5157, 0.8587], ["Al", 0.5996, 0.2653, 0.8446], ["O", 0.3127, 0.0941, 0.8136], ["Al", 0.9042, 0.1661, 0.1464], ["O", 0.7603, 0.9802, 0.2522], ["Al", 0.3497, 0.4725, 0.3413], ["O", 0.0714, 0.4231, 0.4564], ["O", 0.0017, 0.4958, 0.8428], ["Al", 0.627, 0.2051, 0.596], ["Al", 0.0764, 0.836, 0.3811], ["Nb", 0.1693, 0.3475, 0.1433], ["Al", 0.7282, 0.0464, 0.9322], ["Al", 0.3798, 0.0721, 0.664], ["Al", 0.4518, 0.7894, 0.686], ["O", 0.6608, 0.7669, 0.3906], ["O", 0.8182, 0.5747, 0.9841], ["O", 0.1556, 0.9039, 0.1536], ["Al", 0.5589, 0.8568, 0.0433], ["O", 0.0238, 0.7796, 0.7721], ["Nb", 0.115, 0.0331, 0.0499], ["O", 0.739, 0.9805, 0.4846], ["O", 0.3868, 0.921, 0.7256], ["Al", 0.1399, 0.7514, 0.1378], ["O", 0.6147, 0.3218, 0.7029], ["Al", 0.1088, 0.0617, 0.5228], ["Nb", 0.8572, 0.9976, 0.377], ["O", 0.0378, 0.9769, 0.6303], ["O", 0.3688, 0.2355, 0.6683], ["O", 0.2609, 0.5818, 0.4279], ["Al", 0.8138, 0.9117, 0.1263], ["Al", 0.5589, 0.271, 0.3469], ["Al", 0.5027, 0.6194, 0.9261], ["Al", 0.5658, 0.4605, 0.2311], ["O", 0.8511, 0.6089, 0.4089], ["Al", 0.9146, 0.4925, 0.7182], ["O", 0.7189, 0.3346, 0.9226], ["O", 0.4551, 0.2992, 0.8918], ["O", 0.5344, 0.2822, 0.4983], ["O", 0.8386, 0.784, 0.596], ["Al", 0.7364, 0.4837, 0.893], ["O", 0.4488, 0.363, 0.2878], ["Al", 0.9077, 0.6887, 0.2786], ["Al", 0.9701, 0.5536, 0.0383], ["Al", 0.2412, 0.7176, 0.493], ["O", 0.2528, 0.4891, 0.2092], ["O", 0.2054, 0.8594, 0.9141], ["O", 0.9651, 0.5869, 0.6104], ["O", 0.9074, 0.3829, 0.6125], ["O", 0.8244, 0.9709, 0.8378], ["Al", 0.3238, 0.9653, 0.4107], ["Al", 0.9824, 0.7399, 0.6297], ["O", 0.2684, 0.0487, 0.5339], ["Al", 0.1513, 0.4726, 0.8125], ["O", 0.2446, 0.8363, 0.3957], ["O", 0.9339, 0.1638, 0.7407], ["O", 0.5837, 0.8149, 0.6138], ["O", 0.5749, 0.1346, 0.2886], ["O", 0.6905, 0.5424, 0.1875], ["O", 0.6195, 0.1189, 0.8619], ["Al", 0.1992, 0.4664, 0.5153], ["O", 0.0561, 0.9893, 0.3985], ["O", 0.4445, 0.4789, 0.6701], ["O", 0.8382, 0.3224, 0.147], ["Al", 0.6087, 0.4858, 0.6958], ["Al", 0.5942, 0.9477, 0.5358], ["O", 0.2168, 0.3449, 0.8532], ["O", 0.2964, 0.7386, 0.1338], ["Al", 0.0059, 0.2827, 0.3813], ["O", 0.5975, 0.7049, 0.02], ["O", 0.9409, 0.9964, 0.1021], ["O", 0.6393, 0.5686, 0.5688], ["O", 0.4428, 0.6832, 0.801], ["O", 0.7752, 0.1419, 0.0492], ["Al", 0.9011, 0.2327, 0.6069], ["Al", 0.7118, 0.2845, 0.069], ["O", 0.7688, 0.1884, 0.5556], ["Al", 0.3251, 0.9493, 0.8744], ["Al", 0.4355, 0.369, 0.027], ["Al", 0.3363, 0.9129, 0.1318], ["Al", 0.3529, 0.5983, 0.1515], ["O", 0.2229, 0.6113, 0.84], ["O", 0.7681, 0.5076, 0.749], ["O", 0.9144, 0.5546, 0.1899], ["Al", 0.5037, 0.0046, 0.2833], ["Al", 0.3242, 0.2478, 0.8185], ["O", 0.4153, 0.5306, 0.0235], ["O", 0.0903, 0.7544, 0.5179], ["Al", 0.1286, 0.7341, 0.875], ["O", 0.0722, 0.0438, 0.8923], ["O", 0.0602, 0.1861, 0.0955], ["O", 0.5008, 0.8922, 0.1788], ["O", 0.9112, 0.837, 0.3587], ["O", 0.4283, 0.8923, 0.9758], ["Al", 0.4203, 0.3494, 0.5809], ["Nb", 0.9669, 0.0107, 0.7736], ["O", 0.4792, 0.9493, 0.4297], ["O", 0.2765, 0.0421, 0.0399], ["O", 0.696, 0.9232, 0.0232], ["Al", 0.8078, 0.4378, 0.2533], ["O", 0.8202, 0.7602, 0.155], ["O", 0.1278, 0.285, 0.2852], ["Al", 0.7319, 0.6505, 0.0919], ["Nb", 0.7253, 0.6975, 0.5101], ["O", 0.0647, 0.7221, 0.2683], ["O", 0.3436, 0.0098, 0.2647], ["O", 0.4553, 0.5734, 0.2631], ["O", 0.5732, 0.3558, 0.0971], ["O", 0.0643, 0.6833, 0.0181], ["O", 0.0707, 0.4369, 0.0536]]}, "structure_after_r2scan": {"lattice_angstrom": [[11.09, 0.091, 0.158], [0.091, 11.375, -0.127], [0.158, -0.127, 11.852]], "sites_fractional": [["O", 0.2069, 0.4952, 0.6634], ["O", 0.3365, 0.7044, 0.6166], ["O", 0.033, 0.2043, 0.5123], ["O", 0.8894, 0.3919, 0.3669], ["O", 0.3234, 0.3841, 0.4759], ["Al", 0.3342, 0.5844, 0.717], ["Al", 0.9247, 0.4927, 0.4787], ["O", 0.6641, 0.3749, 0.3145], ["O", 0.9149, 0.1677, 0.321], ["O", 0.541, 0.0591, 0.6064], ["O", 0.314, 0.3077, 0.075], ["O", 0.5885, 0.5133, 0.8678], ["Al", 0.6114, 0.2619, 0.8398], ["O", 0.3339, 0.0944, 0.8214], ["Al", 0.881, 0.1626, 0.1695], ["O", 0.8335, 0.006, 0.214], ["Al", 0.3483, 0.4765, 0.3474], ["O", 0.0722, 0.4259, 0.4561], ["O", 0.996, 0.4776, 0.8219], ["Al", 0.6312, 0.1895, 0.5933], ["Al", 0.0733, 0.8319, 0.389], ["Nb", 0.1761, 0.3637, 0.147], ["Al", 0.7293, 0.0458, 0.938], ["Al", 0.3838, 0.0646, 0.6692], ["Al", 0.4489, 0.7885, 0.6927], ["O", 0.6494, 0.7814, 0.4186], ["O", 0.8199, 0.5693, 0.9943], ["O", 0.1475, 0.9066, 0.1682], ["Al", 0.5562, 0.8593, 0.0327], ["O", 0.0245, 0.7502, 0.7734], ["Nb", 0.1034, 0.0067, 0.0346], ["O", 0.721, 0.9915, 0.4388], ["O", 0.368, 0.9164, 0.7213], ["Al", 0.1331, 0.7538, 0.1439], ["O", 0.6263, 0.3108, 0.7007], ["Al", 0.1102, 0.0688, 0.5321], ["Nb", 0.8678, 0.0083, 0.3736], ["O", 0.0459, 0.0017, 0.6497], ["O", 0.371, 0.2298, 0.6686], ["O", 0.2582, 0.5837, 0.4337], ["Al", 0.8292, 0.895, 0.1078], ["Al", 0.557, 0.2693, 0.3504], ["Al", 0.4983, 0.628, 0.9252], ["Al", 0.5611, 0.4524, 0.2292], ["O", 0.8435, 0.6174, 0.4105], ["Al", 0.9115, 0.4892, 0.7042], ["O", 0.7275, 0.3341, 0.9205], ["O", 0.4636, 0.3049, 0.8865], ["O", 0.5416, 0.2728, 0.4994], ["O", 0.8354, 0.7948, 0.6003], ["Al", 0.7435, 0.4849, 0.8938], ["O", 0.4425, 0.3597, 0.2921], ["Al", 0.9, 0.6914, 0.2843], ["Al", 0.9694, 0.5533, 0.0557], ["Al", 0.2426, 0.7205, 0.5017], ["O", 0.247, 0.5005, 0.215], ["O", 0.1932, 0.8624, 0.9129], ["O", 0.9528, 0.5894, 0.6017], ["O", 0.8827, 0.3903, 0.592], ["O", 0.8427, 0.9985, 0.8416], ["Al", 0.3201, 0.9665, 0.415], ["Al", 0.9788, 0.7389, 0.6373], ["O", 0.2702, 0.0492, 0.5369], ["Al", 0.1501, 0.4678, 0.8075], ["O", 0.2452, 0.8337, 0.4014], ["O", 0.9383, 0.2146, 0.7414], ["O", 0.5819, 0.8162, 0.6172], ["O", 0.5752, 0.1361, 0.2811], ["O", 0.6867, 0.5391, 0.1913], ["O", 0.6213, 0.1169, 0.867], ["Al", 0.198, 0.4691, 0.5207], ["O", 0.0506, 0.9879, 0.4183], ["O", 0.4477, 0.4689, 0.6727], ["O", 0.8306, 0.3189, 0.1531], ["Al", 0.6109, 0.4814, 0.7026], ["Al", 0.5928, 0.9279, 0.5125], ["O", 0.2227, 0.3456, 0.8503], ["O", 0.2957, 0.7453, 0.14], ["Al", 0.0111, 0.2898, 0.3815], ["O", 0.5939, 0.7028, 0.0271], ["O", 0.965, 0.9097, 0.0333], ["O", 0.6437, 0.5693, 0.5817], ["O", 0.447, 0.674, 0.7936], ["O", 0.7726, 0.1412, 0.0509], ["Al", 0.9018, 0.2415, 0.6008], ["Al", 0.7139, 0.2872, 0.061], ["O", 0.7817, 0.1608, 0.5621], ["Al", 0.3294, 0.9488, 0.8817], ["Al", 0.4392, 0.3791, 0.015], ["Al", 0.3142, 0.921, 0.1545], ["Al", 0.3555, 0.6051, 0.1556], ["O", 0.2244, 0.6048, 0.8414], ["O", 0.766, 0.5103, 0.7534], ["O", 0.914, 0.5548, 0.1985], ["Al", 0.4938, 0.012, 0.276], ["Al", 0.3338, 0.2471, 0.8176], ["O", 0.4103, 0.5391, 0.0251], ["O", 0.0862, 0.7596, 0.5242], ["Al", 0.1246, 0.7285, 0.8792], ["O", 0.0925, 0.0832, 0.8898], ["O", 0.0293, 0.1358, 0.1082], ["O", 0.485, 0.9113, 0.1589], ["O", 0.9057, 0.8416, 0.3596], ["O", 0.4568, 0.8701, 0.9281], ["Al", 0.4214, 0.3425, 0.5821], ["Nb", 0.9778, 0.0654, 0.7819], ["O", 0.4775, 0.947, 0.4136], ["O", 0.2831, 0.0132, 0.0358], ["O", 0.7023, 0.9189, 0.0215], ["Al", 0.8034, 0.4381, 0.2547], ["O", 0.8072, 0.7564, 0.1672], ["O", 0.1252, 0.2864, 0.2724], ["Al", 0.7235, 0.6459, 0.0983], ["Nb", 0.7226, 0.7018, 0.5254], ["O", 0.0629, 0.7201, 0.2737], ["O", 0.3292, 0.0193, 0.2766], ["O", 0.453, 0.5721, 0.2639], ["O", 0.5711, 0.3594, 0.095], ["O", 0.068, 0.6761, 0.0268], ["O", 0.0659, 0.4291, 0.0523]]}, "run_times": ["r²SCAN and HSE06 on the channel's crystal in our DFT code (4 atoms): 11 s on 16 vCPUs (Intel Xeon).", "melt and quench of the insulator on the channel with PET-MAD, 10 runs (302 atoms): 1,630 to 3,047 s each on 16 vCPUs (AMD EPYC).", "r²SCAN relaxation of the stack in our DFT code, 10 runs (392 atoms): 337 to 1,024 s each on 16 vCPUs (AMD EPYC, Intel Xeon).", "melt, quench and vibrations of the glass with PET-MAD, on its energy's gradient, 6 runs (120 atoms): 4,209 to 6,207 s each on 4 vCPUs (AMD EPYC).", "r²SCAN relaxation of the glass in our DFT code, 6 runs (120 atoms): 85 to 287 s each on 16 vCPUs (AMD EPYC, Intel Xeon).", "levels of the glass in our DFT code, once with HSE06 and twice with dielectric-dependent PBE0, 6 runs (120 atoms): 135 to 245 s each on 16 vCPUs (AMD EPYC)."]}